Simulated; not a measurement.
{"formula": "La2YSe3", "space_group": "P-3m1", "property": "Bader charges", "method": {"name": "r²SCAN+rVV10, with Bader's analysis of the density", "program": "our DFT code", "known_error": "In our tests on over 100 crystals, our DFT code's and VASP's mean charges of an element differed by 0.01 e in the median, and by about 0.3 e at most, in perchlorates, where our DFT code's match a calculation with all the electrons."}, "notes": ["A Bader charge is not an oxidation state: in a salt it's usually smaller, and in an alloy it also counts how the atoms share the space.", "Our own script averages the atoms' charges, and gives any maximum of the density on a bond between two like atoms of a non-metal or metalloid to those atoms.", "Electrons between the atoms, as in an electride, count as an atom's unless the density has a maximum there."], "structure": {"cell": {"a": 4.202, "c": 10.414}, "sites": [["La", "2d", "1/3", "2/3", 0.3286], ["Y", "1a", 0, 0, 0], ["Se", "1b", 0, 0, 0.5], ["Se", "2d", "1/3", "2/3", 0.8493]], "relaxed_in": "r²SCAN+rVV10", "starting_structure": "a calculated one from the Open Quantum Materials Database"}, "values": {"mean_charges_e": {"La": 1.49, "Y": 1.75, "Se": -1.58}, "mean_basin_volumes_Å3": {"La": 23.4, "Y": 16.2, "Se": 32.1}}, "ground_state": {"method": "r²SCAN+rVV10", "program": "our DFT code", "energy_above_hull_meV_per_atom": 2, "magnetic_order": "none"}, "run_times": {"this_property": ["Our DFT code, r²SCAN+rVV10 single point with Bader charges (6 atoms, 576 k-points): 22 s on 4 vCPUs (AMD EPYC)."]}}